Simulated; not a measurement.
{"material": "amorphous SiO₂/largely crystalline HfO₂ with an oxide layer of 75% In and 25% Ta", "family": "dipole layers between amorphous silica and largely crystalline hafnia", "design": {"dopant": "Ta", "codopant": "In", "share": 75}, "added_cations_1e14_per_cm2": {"In": 5.44, "Ta": 1.81}, "method": "Learned potentials made this structure. NEP89 quenched the two films, and PET-MAD relaxed them, and then, with every mass set to 25 u, melted the middle of the stack at 5000 K, held it at 3200 K for 4.5 ps, cooled it to 1400 K in 9 ps and then to 100 K, and relaxed it. r²SCAN at 500 eV (PAW, Γ point, dipole correction) then relaxed it for up to 12 steps, towards 0.12 eV/Å. Atoms tagged 0 stayed where the potentials put them, and those tagged 2 moved as one body. The undoped stacks' and crystalline oxides' values were calculated beforehand in the DFT code, with the same PAW files. A threshold shift is the vacuum step of a blank, which is the same stack with a layer of HfO₂, less this stack's.", "check_against_measurements": "This method missed its check: for six elements, differences between mean shifts were 0.32 V off, where 0.25 was allowed and predicting no change gives 0.44. That supports a large change's direction, and not its size. The other quantities are unchecked. No measured shift was compared for In.", "limits": "There is no silicon channel, gate metal or fixed charge, and the layer was put at the interface by hand. The potentials have no explicit long-range electrostatics. PET-MAD's energies favour large dipoles more than r²SCAN's do, so it probably exaggerates differences between layers. The slab's free faces can set its gap. The melt's height is fixed by an assumed volume for each oxide, which the added thickness mostly repeats.", "note": "This is one small glass. Its step scatters from glass to glass by 0.6 to 1.2 V, depending on the layer, so only the mean of many is a prediction. A state's shares are as the DFT code divides it among the atoms, and another division would give other shares.", "zero_of_the_shifts": "The blank only adds HfO₂ to HfO₂, which should shift nothing, yet its vacuum step lies 0.26 ± 0.05 V from that of the stack with no layer, for an unknown cause. So the zero of these shifts is unsure by about that much, and those from the blank were mostly more negative than the measured ones. This layer's mean shift is negative from the blank and positive from the stack with no layer, so the calculation doesn't show which way it moves a threshold.", "threshold_shift_of_all_cells_V": {"mean": -0.159, "standard_error": 0.066, "cells": 127, "mean_from_the_stack_with_no_layer": 0.106}, "r2SCAN": {"vacuum_step_hafnia_less_silica_eV": -0.688, "slab_gap_eV": 2.885, "highest_filled_state_shares": {"O": 0.95, "Si": 0.02, "Hf": 0.0, "In": 0.02, "Ta": 0.0}, "lowest_empty_state_shares": {"O": 0.51, "Si": 0.02, "Hf": 0.03, "In": 0.35, "Ta": 0.09}, "threshold_shift_V": -1.315, "largest_force_left_eV_per_angstrom": 0.075, "dopants": {"In": {"effective_coordination_number": 4.76, "oxygen_bond_angstrom": 2.149, "share_of_its_oxygens_on_Si": 0.5, "share_of_its_oxygens_on_Hf": 0.41}, "Ta": {"effective_coordination_number": 4.79, "oxygen_bond_angstrom": 1.939, "share_of_its_oxygens_on_Si": 0.56, "share_of_its_oxygens_on_Hf": 0.33}}, "Si_O_Si_bridges": 38, "oxygens_on_one_Si": 19, "O_O_bonds": 0}, "structure_from_the_learned_potentials": {"cell_angstrom": [10.5, 10.5, 30.0], "elements": "O O Si O Si Si Si O O O O Si O O O O O O O Si O Si O Si O Si Si O O Si O Si O O O O O Si O O Si O Si Si O O Si O O O O Si Si O O O Si O Si O O O O O O O O Si O Si Si O Hf O O Hf O Hf O O Hf O Hf O O O O O Hf Hf O O Hf O O O O Hf O O Hf O O O O O O O Hf Hf O O O O Hf O Hf O Hf Hf O O Hf Hf Hf O O Hf O O Hf O Hf O O O O Hf O Hf O O O O O O O In In O In O O Ta O O O O In Ta O In O O O In", "tags": "0111000110110110100101010110110110111100010001011111101100011000100111012211111112222121122112112121121111221221212222211222112122222111221121211111111111111111111111", "positions_angstrom": [[1.367, 3.552, 9.265], [0.28, 5.589, 10.641], [7.091, 4.575, 9.504], [3.891, 4.31, 12.292], [2.68, 0.043, 7.47], [1.785, 3.06, 7.768], [7.221, 2.867, 6.153], [1.382, 8.884, 15.043], [10.003, 0.247, 11.725], [1.906, 1.447, 7.701], [3.824, 8.494, 10.939], [4.714, 5.428, 13.122], [5.672, 4.278, 8.856], [9.157, 9.674, 16.731], [5.091, 4.752, 14.577], [3.459, 10.0, 8.816], [8.603, 2.239, 12.684], [0.466, 3.497, 6.843], [2.461, 7.602, 8.795], [9.655, 1.05, 13.099], [6.526, 1.433, 5.752], [10.253, 6.554, 11.882], [8.234, 2.994, 7.506], [6.761, 0.057, 10.604], [9.153, 5.465, 6.776], [0.884, 2.912, 14.804], [3.402, 7.526, 17.283], [6.089, 9.77, 6.986], [6.809, 10.312, 15.512], [5.1, 5.379, 16.054], [8.081, 5.749, 9.094], [0.313, 9.433, 11.183], [9.711, 3.151, 10.452], [5.876, 3.805, 6.366], [9.046, 0.136, 14.271], [9.978, 8.095, 11.485], [6.15, 5.677, 12.365], [0.583, 3.999, 10.58], [10.291, 7.312, 8.089], [7.688, 7.738, 7.564], [4.943, 3.433, 7.677], [0.812, 6.521, 13.072], [8.811, 6.591, 7.896], [9.366, 3.856, 6.623], [3.839, 0.305, 6.322], [4.001, 6.817, 13.351], [5.399, 0.698, 6.718], [1.438, 3.514, 11.822], [4.684, 4.288, 17.183], [3.229, 1.721, 12.674], [9.64, 7.084, 16.158], [7.512, 6.143, 13.117], [8.378, 2.574, 11.128], [5.242, 8.067, 8.776], [7.311, 3.814, 10.838], [8.724, 6.033, 12.068], [3.756, 8.474, 9.347], [8.5, 3.417, 5.234], [6.584, 8.789, 8.153], [2.24, 3.614, 14.251], [7.022, 9.758, 11.984], [1.533, 9.385, 7.173], [3.312, 3.668, 7.466], [7.314, 9.8, 9.202], [1.692, 9.507, 12.046], [0.505, 9.265, 9.566], [5.182, 1.82, 7.909], [8.342, 0.242, 15.748], [7.757, 1.344, 10.372], [2.759, 3.227, 12.716], [1.046, 8.33, 8.352], [5.254, 0.586, 10.582], [8.41, 9.566, 23.232], [4.912, 0.501, 24.759], [8.66, 4.548, 17.377], [1.391, 0.037, 19.353], [1.339, 9.268, 21.084], [3.012, 3.013, 17.332], [4.87, 3.972, 21.14], [5.005, 9.227, 21.164], [10.055, 2.448, 20.701], [10.157, 5.433, 22.95], [1.406, 4.314, 23.236], [3.16, 0.178, 22.947], [3.158, 5.425, 22.941], [1.646, 6.796, 20.516], [10.16, 0.183, 22.939], [0.45, 1.776, 13.738], [10.056, 2.929, 17.287], [6.66, 6.901, 24.332], [1.408, 0.5, 24.76], [4.066, 1.276, 16.773], [5.047, 5.341, 19.487], [1.405, 2.942, 24.71], [3.222, 4.238, 19.246], [8.409, 3.981, 21.163], [4.905, 2.943, 24.714], [8.336, 5.299, 19.565], [3.158, 2.899, 22.754], [8.411, 6.764, 20.974], [6.564, 2.623, 20.682], [8.407, 5.753, 24.766], [3.957, 6.523, 16.149], [1.367, 4.008, 21.044], [4.93, 6.708, 20.95], [6.635, 9.588, 18.979], [10.158, 8.156, 22.753], [6.659, 8.154, 22.749], [1.221, 5.16, 19.347], [10.16, 6.903, 24.338], [4.909, 5.752, 24.755], [3.194, 9.63, 19.346], [10.16, 2.907, 22.752], [10.366, 9.034, 18.925], [3.16, 6.898, 24.329], [3.159, 8.151, 22.745], [10.16, 1.65, 24.334], [6.661, 0.182, 22.942], [6.66, 1.648, 24.337], [3.112, 2.677, 20.62], [10.033, 3.812, 19.243], [8.41, 0.5, 24.76], [1.409, 9.565, 23.231], [3.159, 1.648, 24.338], [10.208, 7.841, 20.617], [2.536, 1.812, 18.832], [8.408, 8.195, 24.706], [3.325, 8.058, 20.641], [4.908, 8.193, 24.703], [8.411, 2.942, 24.708], [4.908, 4.31, 23.235], [6.66, 5.429, 22.944], [8.409, 4.317, 23.238], [1.757, 7.42, 17.361], [4.936, 1.61, 20.021], [6.73, 6.555, 19.128], [1.411, 8.193, 24.704], [4.91, 9.564, 23.231], [10.233, 1.309, 18.815], [6.686, 8.081, 20.595], [1.411, 5.752, 24.761], [1.346, 1.445, 20.938], [6.654, 2.903, 22.757], [7.304, 7.479, 13.986], [8.024, 5.036, 14.245], [1.372, 2.131, 16.186], [1.349, 4.223, 17.536], [3.083, 10.325, 15.613], [6.235, 9.248, 13.814], [10.066, 6.342, 19.141], [8.586, 10.349, 18.966], [8.214, 1.497, 20.39], [8.5, 9.253, 20.958], [0.407, 8.653, 16.658], [4.054, 8.966, 16.922], [8.62, 1.639, 16.558], [3.862, 6.977, 18.747], [1.448, 10.149, 17.245], [4.839, 0.03, 18.386], [8.405, 5.704, 15.934], [6.59, 6.014, 16.378], [2.336, 7.907, 13.262], [6.644, 4.004, 19.266], [4.065, 9.634, 13.829], [10.174, 3.81, 15.386], [3.723, 10.452, 11.783]]}, "structure_after_r2SCAN": {"cell_angstrom": [10.5, 10.5, 30.0], "elements": "O O Si O Si Si Si O O O O Si O O O O O O O Si O Si O Si O Si Si O O Si O Si O O O O O Si O O Si O Si Si O O Si O O O O Si Si O O O Si O Si O O O O O O O O Si O Si Si O Hf O O Hf O Hf O O Hf O Hf O O O O O Hf Hf O O Hf O O O O Hf O O Hf O O O O O O O Hf Hf O O O O Hf O Hf O Hf Hf O O Hf Hf Hf O O Hf O O Hf O Hf O O O O Hf O Hf O O O O O O O In In O In O O Ta O O O O In Ta O In O O O In", "tags": "0111000110110110100101010110110110111100010001011111101100011000100111012211111112222121122112112121121111221221212222211222112122222111221121211111111111111111111111", "positions_angstrom": [[1.367, 3.552, 9.265], [0.324, 5.602, 10.506], [7.087, 4.579, 9.53], [3.93, 4.394, 12.262], [2.68, 0.043, 7.47], [1.785, 3.06, 7.768], [7.221, 2.867, 6.153], [1.547, 8.486, 14.945], [10.049, 0.223, 11.651], [1.906, 1.447, 7.701], [3.823, 8.42, 10.952], [4.925, 5.321, 13.139], [5.672, 4.278, 8.856], [9.4, 9.168, 16.561], [5.321, 4.434, 14.466], [3.459, 10.0, 8.816], [8.65, 2.134, 12.72], [0.466, 3.497, 6.843], [2.461, 7.602, 8.795], [9.722, 0.942, 13.067], [6.526, 1.433, 5.752], [10.401, 6.525, 11.811], [8.234, 2.994, 7.506], [6.796, 0.005, 10.624], [9.153, 5.465, 6.776], [1.076, 2.655, 14.774], [3.691, 7.028, 17.239], [6.089, 9.77, 6.986], [7.011, 9.938, 15.495], [5.464, 4.876, 16.012], [8.081, 5.749, 9.094], [0.387, 9.42, 11.181], [9.754, 3.128, 10.521], [5.876, 3.805, 6.366], [9.216, -0.1, 14.176], [10.085, 8.078, 11.526], [6.34, 5.529, 12.337], [0.603, 4.011, 10.576], [10.291, 7.312, 8.089], [7.688, 7.738, 7.564], [4.943, 3.433, 7.677], [1.084, 6.434, 12.878], [8.811, 6.591, 7.896], [9.366, 3.856, 6.623], [3.839, 0.305, 6.322], [4.325, 6.766, 13.46], [5.399, 0.698, 6.718], [1.47, 3.613, 11.841], [4.934, 3.77, 17.094], [3.319, 1.795, 12.469], [9.906, 6.499, 16.159], [7.706, 5.967, 13.129], [8.421, 2.523, 11.168], [5.242, 8.067, 8.776], [7.352, 3.744, 10.808], [8.904, 5.969, 12.058], [3.756, 8.474, 9.347], [8.5, 3.417, 5.234], [6.584, 8.789, 8.153], [2.348, 3.492, 14.24], [7.021, 9.668, 11.984], [1.533, 9.385, 7.173], [3.312, 3.668, 7.466], [7.314, 9.8, 9.202], [1.777, 9.518, 12.021], [0.505, 9.265, 9.566], [5.182, 1.82, 7.909], [8.563, -0.193, 15.675], [7.786, 1.295, 10.424], [2.824, 3.274, 12.658], [1.046, 8.33, 8.352], [5.281, 0.512, 10.555], [8.66, 8.833, 23.205], [5.162, -0.232, 24.732], [8.931, 3.907, 17.452], [1.627, -0.588, 19.313], [1.583, 8.589, 21.038], [3.276, 2.494, 17.312], [5.107, 3.292, 21.106], [5.256, 8.557, 21.125], [10.278, 1.765, 20.688], [10.407, 4.701, 22.923], [1.655, 3.582, 23.209], [3.41, -0.555, 22.92], [3.408, 4.692, 22.914], [1.906, 6.144, 20.494], [10.41, -0.55, 22.912], [0.554, 1.649, 13.64], [10.316, 2.351, 17.347], [6.91, 6.168, 24.305], [1.658, -0.233, 24.733], [4.295, 0.785, 16.779], [5.288, 4.717, 19.443], [1.655, 2.209, 24.683], [3.486, 3.612, 19.201], [8.642, 3.285, 21.127], [5.154, 2.21, 24.687], [8.574, 4.643, 19.532], [3.407, 2.166, 22.727], [8.653, 6.098, 20.942], [6.799, 1.977, 20.645], [8.657, 5.021, 24.739], [4.4, 6.077, 16.167], [1.652, 3.328, 21.039], [5.16, 6.042, 20.909], [6.882, 8.923, 18.94], [10.408, 7.424, 22.726], [6.908, 7.422, 22.722], [1.481, 4.518, 19.371], [10.409, 6.171, 24.311], [5.159, 5.019, 24.728], [3.435, 9.048, 19.323], [10.41, 2.174, 22.725], [10.586, 8.425, 18.867], [3.41, 6.166, 24.302], [3.409, 7.418, 22.718], [10.41, 0.917, 24.307], [6.91, -0.551, 22.915], [6.91, 0.915, 24.31], [3.348, 2.018, 20.584], [10.323, 3.168, 19.281], [8.66, -0.233, 24.733], [1.659, 8.832, 23.204], [3.409, 0.915, 24.311], [10.447, 7.192, 20.571], [2.698, 1.256, 18.786], [8.658, 7.462, 24.678], [3.56, 7.435, 20.597], [5.158, 7.46, 24.676], [8.661, 2.209, 24.68], [5.158, 3.577, 23.208], [6.91, 4.697, 22.917], [8.659, 3.584, 23.21], [2.053, 6.939, 17.192], [5.174, 0.969, 19.943], [6.972, 5.913, 19.095], [1.661, 7.461, 24.677], [5.16, 8.831, 23.204], [10.444, 0.691, 18.782], [6.929, 7.408, 20.559], [1.661, 5.02, 24.734], [1.576, 0.764, 20.912], [6.904, 2.17, 22.73], [7.432, 7.284, 13.98], [8.278, 4.77, 14.109], [1.602, 1.724, 16.041], [1.574, 3.677, 17.521], [3.21, 9.889, 15.659], [6.294, 8.967, 13.784], [10.325, 5.693, 19.137], [8.81, 9.698, 18.93], [8.432, 0.826, 20.342], [8.75, 8.581, 20.928], [0.636, 8.128, 16.53], [4.29, 8.5, 16.877], [8.899, 1.166, 16.52], [4.086, 6.429, 18.713], [1.652, 9.641, 17.204], [5.103, -0.572, 18.357], [8.864, 4.993, 15.875], [7.008, 5.305, 16.332], [2.634, 7.787, 12.981], [6.873, 3.363, 19.238], [4.146, 9.516, 13.768], [10.331, 3.502, 15.426], [3.785, 10.456, 11.801]]}, "run_times": ["melt and quench of 2 cells with the learned potential PET-MAD, 64 runs (166 atoms): 2,047 to 6,101 s each on 4 vCPUs (AMD EPYC, Intel Xeon).", "r²SCAN relaxation, 128 runs (166 atoms): 127 to 1,337 s each on 16 vCPUs (AMD EPYC, Intel Xeon).", "HSE06 single point, 4 runs (166 atoms): 655 to 1,292 s each on 16 vCPUs (AMD EPYC, Intel Xeon)."]}